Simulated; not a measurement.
{"formula": "CuAlS2", "space_group": "I-42d", "property": "the band gap as a Kohn–Sham gap plus an explicit derivative discontinuity", "method": {"name": "the GLLB-SC potential, starting from the crystal as relaxed in r²SCAN", "program": "GPAW 26.7.0", "run_in": "GLLB-SC", "in_general": "Kuisma and colleagues' potential (2010) models exact exchange, and jumps when an electron is added. It runs self-consistently on the ground state's structure, in any antiferromagnetic order, without spin–orbit coupling. Against measured gaps (Tran and Blaha's list, 2017), at measured cells, ours err by 0.35 eV without bias for 29 common s–p semiconductors. They average 0.8 eV too high for 19 wide-gap insulators, and 0.9 too low for four copper(I) compounds. GPAW gives the levels and the discontinuity, and our own scripts find the band edges. Any check in JDFTx uses pseudopotentials from an atomic solver of our own, since it can't read GPAW's files."}, "structure": {"cell": {"a": 5.294, "c": 10.478}, "sites": [["Cu", "4a", 0, 0, 0], ["Al", "4b", 0, 0, 0.5], ["S", "8d", 0.2568, 0.25, 0.125]], "relaxed_in": "r²SCAN", "starting_structure": "a measured one from the Crystallography Open Database"}, "values": {"band_gap_in_GLLB-SC_in_eV": 3.82, "excess_of_the_least_direct_gap_over_the_band_gap_in_GLLB-SC_in_eV": 0}, "notes_on_the_results": {"notes": ["Band gap in GLLB-SC, by GPAW, on the structure that r²SCAN gave: 3.82 eV, direct, at Γ.", "The Kohn–Sham levels lie 2.71 eV apart, and the derivative discontinuity raises the empty ones by 1.11 eV.", "Band gap in r²SCAN itself, by our DFT code in the ground state: 2.28 eV, direct, at Γ."]}, "run_times": {"this_calculation": ["GPAW, GLLB-SC ground state and band-edge search (8 atoms, 75 k-points): 61 s on 16 vCPUs (Intel Xeon)."]}}